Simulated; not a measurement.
{"material": "Os(0001) on Sn-ended SrSnO₃(010) (orthorhombic perovskite structure)", "family": "metal films on oxides and halides", "design": {"metal": "Os(0001)", "substrate": "SrSnO3(010):Sn"}, "interface": "Os(0001) on Sn-ended SrSnO₃(010) (orthorhombic perovskite structure)", "metal_structure": "hcp", "model": "A clean film on a clean face, at 0 K. It is strained to a common cell with at least six of its atoms to a layer, and never to a smaller one or a multiple of that, even where the two lattices match, so it usually meets the face at many different sites. The work of adhesion is the work to part them, or twice the metal's surface energy if that is less. The contact angle follows from it by the Young–Dupré equation.", "method": "r²SCAN+rVV10 with PAW at 450 eV, in the DFT code. The learned potential PET-MAD searched for the face's reconstruction and the film's placing, and DFT relaxed the lowest that it found, with the ceramic's lower half held and the film's outer layers rigid. There is no dipole correction. Each material's crystal and surface energy, and an insulator's band edges, were calculated once beforehand, and aren't among this design's timed runs.", "check_against_measurements": {"summary": "The work of adhesion was compared with published wetting, mostly read at second hand (Harding 1970, Ogino 1973, Li 1992, Gladkikh 2015, and others). Nearly all is of liquid drops, whose works were divided by 0.78, the median ratio of the liquids' measured tensions to the calculated surface energies. On 46 pairs, changes were 0.73 J/m² off, against 0.84 for predicting none, but changes of substrate alone were no better than predicting none, and Fe, Co and Ni on silica came out about 1 J/m² too low. So the least change is supported only for a change of metal. A single contact angle, fitted to all pairs, does better, at 0.60. Pairs that reacted in the laboratory were left out, though some are allowed here, such as Ti on MgO. The angle was not scored, and the height and the barrier are unchecked. Three pairs that were found later, on Y₂O₃ and BaTiO₃, were missed by 0.4 to 0.6 J/m², and leave those figures nearly as they are. Only 16 of the listed crystals were compared, so the rest are unchecked, as are films of Sb, Bi and compounds.", "properties": {"work of adhesion": {"bar": "missed, with an error in a change of 0.73 J/m² where at most 0.45 was allowed, and 73% of signs right where 80% were needed", "least_change_taken_as_resolved": "0.8 J/m²"}}, "failed": {"a work of adhesion's change between two substrates": "an error in a change of 0.68 J/m², against a bar of 0.45 and 0.60 for predicting no change"}}, "warnings": ["This face's ending names its highest atoms, or an ionic crystal's highest cation, which needn't make up its whole outer plane."], "work_of_adhesion_J_per_m2": 2.29, "work_to_part_J_per_m2": 2.29, "work_to_part_before_sides_relax_J_per_m2": 4.02, "work_to_part_by_PET_MAD_J_per_m2": 1.72, "given_back_as_sides_relax_J_per_m2": {"film": 0.09, "ceramic": 1.64}, "contact_angle_degrees": 112, "metal_surface_energy_J_per_m2": 3.64, "ceramic_surface_energy_mean_of_both_faces_J_per_m2": 1.5, "first_layer_above_highest_ceramic_atom_angstrom": 2.04, "first_layer_to_nearest_ceramic_atom": {"Os–Sr": {"least_angstrom": 4.56, "mean_angstrom": 4.89, "film_atoms": 15, "film_atoms_near_the_least": 8, "near_means_within_angstrom": 0.35}, "Os–O": {"least_angstrom": 1.98, "mean_angstrom": 2.67, "film_atoms": 15, "film_atoms_near_the_least": 7, "near_means_within_angstrom": 0.35}, "Os–Sn": {"least_angstrom": 2.6, "mean_angstrom": 2.99, "film_atoms": 15, "film_atoms_near_the_least": 6, "near_means_within_angstrom": 0.35}}, "in_the_top_angstrom_of_a_cell_of_the_bare_face": "4 O and 2 Sn", "area_angstrom2": 97.8, "film_principal_strains": [0.0242, -0.0145], "angle_as_laid_between_film_shortest_in_plane_bond_and_face_shortest_repeat_degrees": 15.9, "k_mesh": [3, 2, 1], "electron_barrier_with_HSE06_edges_eV": 1.05, "ceramic_HSE06_gap_on_its_mesh_eV": 3.64, "barrier_range_over_the_middle_atoms_eV": 0.31, "barrier_definition": "The bulk's HSE06 conduction edge, lined up on the electrostatic potential at the slab's middle atoms, less the slab's r²SCAN+rVV10 Fermi level. The range is the span of those atoms' line-ups. That span is between single sites of a thin, relaxed slab, and isn't the mean's error. In 173 test designs the innermost atoms alone moved the mean by at most about 0.25 eV.", "bulk_HSE06_and_r2SCAN_edges_seconds_on_16_CPUs": 79, "crystals": ["SrSnO₃ is indexed in Pnma, with a = 5.713 Å, b = 8.066 Å, c = 5.703 Å, as DFT relaxed it. It started from the Crystallography Open Database's entry 9014162, which PET-MAD relaxed first."], "structure_relaxed_by_PET_MAD": {"cell_angstrom": [[5.703, 5.713, 0.0], [-11.406, 5.713, 0.0], [0.0, 0.0, 34.119]], "elements": ["Sr", "Sr", "Sr", "Sr", "Sr", "Sr", "O", "O", "O", "O", "O", "O", "O", "O", "O", "O", "O", "O", "Sn", "Sn", "Sn", "Sn", "Sn", "Sn", "O", "O", "O", "O", "O", "O", "Sr", "Sr", "Sr", "Sr", "Sr", "Sr", "O", "O", "O", "O", "O", "O", "O", "O", "O", "O", "O", "O", "Sn", "Sn", "Sn", "Sn", "Sn", "Sn", "O", "O", "O", "O", "O", "O", "Sr", "Sr", "Sr", "Sr", "Sr", "Sr", "O", "O", "O", "O", "O", "O", "O", "O", "O", "O", "O", "O", "Sn", "Sn", "Sn", "Sn", "Sn", "Sn", "O", "O", "O", "O", "O", "O", "Sr", "Sr", "Sr", "Sr", "Sr", "Sr", "O", "O", "O", "O", "O", "O", "O", "O", "O", "O", "O", "O", "Sn", "Sn", "Sn", "Sn", "Sn", "Sn", "O", "O", "O", "O", "O", "O", "Os", "Os", "Os", "Os", "Os", "Os", "Os", "Os", "Os", "Os", "Os", "Os", "Os", "Os", "Os", "Os", "Os", "Os", "Os", "Os", "Os", "Os", "Os", "Os", "Os", "Os", "Os", "Os", "Os", "Os", "Os", "Os", "Os", "Os", "Os", "Os", "Os", "Os", "Os", "Os", "Os", "Os", "Os", "Os", "Os", "Os", "Os", "Os", "Os", "Os", "Os", "Os", "Os", "Os", "Os", "Os", "Os", "Os", "Os", "Os"], "positions_angstrom": [[-2.762, 5.908, 5.661], [-8.466, 5.908, 5.661], [2.941, 5.908, 5.661], [-5.795, 8.764, 5.661], [-0.092, 3.051, 5.661], [-5.795, 3.051, 5.661], [-2.559, 8.476, 5.5], [-8.262, 8.476, 5.5], [-2.559, 2.762, 5.5], [-5.998, 5.619, 5.5], [5.408, 5.619, 5.5], [-0.295, 5.619, 5.5], [-4.016, 10.269, 7.308], [1.687, 4.556, 7.308], [-4.016, 4.556, 7.308], [-4.541, 7.413, 7.308], [1.162, 1.699, 7.308], [1.162, 7.413, 7.308], [-2.862, 8.585, 7.51], [2.841, 2.872, 7.51], [-2.862, 2.872, 7.51], [-5.695, 5.728, 7.51], [0.008, 0.015, 7.51], [0.008, 5.728, 7.51], [-1.671, 6.908, 7.791], [-7.375, 6.908, 7.791], [-1.671, 1.195, 7.791], [-6.886, 4.052, 7.792], [-6.886, 9.765, 7.792], [-1.183, 4.052, 7.792], [-8.532, 5.556, 9.565], [2.874, 5.556, 9.565], [-2.829, 5.556, 9.565], [-0.024, 8.412, 9.565], [-5.727, 8.412, 9.565], [-0.024, 2.699, 9.565], [-3.212, 8.65, 9.552], [2.492, 2.936, 9.552], [-3.212, 2.936, 9.552], [-5.344, 5.793, 9.552], [-11.048, 5.793, 9.552], [0.359, 5.793, 9.552], [-6.934, 4.092, 11.308], [-6.934, 9.806, 11.308], [-1.231, 4.092, 11.308], [-1.621, 6.949, 11.308], [-7.324, 6.949, 11.308], [-1.621, 1.236, 11.308], [-5.703, 5.713, 11.568], [0.0, 0.0, 11.568], [0.0, 5.713, 11.568], [-2.852, 8.57, 11.568], [2.852, 2.857, 11.568], [-2.852, 2.857, 11.568], [-4.467, 7.33, 11.854], [1.236, 1.616, 11.854], [1.236, 7.33, 11.854], [-4.088, 10.186, 11.854], [1.615, 4.473, 11.854], [-4.088, 4.473, 11.854], [-2.875, 5.867, 13.586], [-8.576, 5.857, 13.563], [2.823, 5.862, 13.581], [-5.672, 8.73, 13.572], [0.02, 3.003, 13.579], [-5.667, 3.001, 13.588], [-2.473, 8.497, 13.602], [-8.189, 8.496, 13.604], [-2.506, 2.786, 13.615], [-6.062, 5.646, 13.605], [5.326, 5.656, 13.603], [-0.348, 5.658, 13.616], [-4.101, 10.184, 15.303], [1.607, 4.476, 15.378], [-4.102, 4.458, 15.396], [-4.454, 7.326, 15.347], [1.239, 1.622, 15.368], [1.244, 7.334, 15.47], [-2.855, 8.59, 15.623], [2.841, 2.856, 15.617], [-2.834, 2.864, 15.646], [-5.69, 5.735, 15.62], [0.002, 0.001, 15.626], [-0.009, 5.721, 15.647], [-1.593, 6.991, 15.887], [-7.279, 7.0, 15.921], [-1.601, 1.258, 15.886], [-6.966, 4.16, 15.879], [-6.978, 9.829, 15.886], [-1.253, 4.124, 15.899], [-8.544, 5.641, 17.556], [2.842, 5.545, 17.529], [-2.814, 5.622, 17.617], [0.043, 8.579, 17.524], [-5.727, 8.457, 17.563], [-0.021, 2.784, 17.611], [-3.317, 8.671, 17.647], [2.376, 2.857, 17.718], [-3.161, 3.037, 17.748], [-5.217, 5.784, 17.718], [-10.951, 5.698, 17.65], [0.345, 5.579, 17.739], [-7.079, 4.299, 19.002], [-7.106, 9.886, 19.015], [-0.094, 3.898, 20.099], [-1.44, 7.155, 18.922], [-7.173, 7.081, 19.222], [-1.447, 1.343, 18.932], [-5.78, 5.702, 19.685], [-11.575, 5.618, 19.617], [-0.06, 5.937, 19.722], [-2.674, 8.617, 19.608], [2.922, 2.817, 19.684], [-2.782, 2.592, 19.728], [-4.074, 7.193, 20.109], [1.195, 1.365, 20.108], [0.913, 8.377, 20.098], [-4.249, 10.007, 20.065], [1.952, 5.877, 20.106], [-2.732, 4.637, 20.106], [-1.968, 1.993, 22.216], [-0.079, 3.875, 22.079], [-2.738, 4.681, 22.077], [-5.451, 5.386, 22.25], [-8.018, 6.194, 22.237], [-10.63, 6.98, 22.114], [1.883, 5.816, 22.115], [-0.845, 6.564, 22.21], [-3.576, 7.294, 22.11], [-6.184, 8.098, 22.245], [-8.761, 8.884, 22.246], [-4.7, 2.748, 22.116], [-1.624, 9.212, 22.196], [-4.245, 9.998, 22.118], [-6.896, 10.766, 22.194], [-0.406, 2.364, 24.268], [1.442, 4.288, 24.265], [-1.197, 5.007, 24.241], [-3.843, 5.783, 24.268], [-6.52, 6.546, 24.322], [-9.188, 7.316, 24.293], [3.366, 6.16, 24.295], [0.716, 6.925, 24.25], [-1.993, 7.708, 24.288], [-4.609, 8.458, 24.26], [-7.265, 9.222, 24.328], [-3.114, 3.14, 24.232], [-5.754, 3.857, 24.312], [-8.433, 4.641, 24.276], [-5.368, 11.134, 24.241], [-1.961, 1.983, 26.464], [-0.06, 3.888, 26.464], [-2.722, 4.649, 26.464], [-5.383, 5.411, 26.464], [-8.044, 6.173, 26.464], [-10.706, 6.935, 26.464], [1.841, 5.792, 26.464], [-0.82, 6.554, 26.464], [-3.482, 7.315, 26.464], [-6.143, 8.077, 26.464], [-8.805, 8.839, 26.464], [-4.623, 2.745, 26.464], [-1.581, 9.22, 26.464], [-4.242, 9.982, 26.464], [-6.904, 10.743, 26.464], [-0.44, 2.364, 28.619], [1.461, 4.268, 28.619], [-1.201, 5.03, 28.619], [-3.862, 5.792, 28.619], [-6.524, 6.554, 28.619], [-9.185, 7.316, 28.619], [3.362, 6.173, 28.619], [0.7, 6.935, 28.619], [-1.961, 7.696, 28.619], [-4.622, 8.458, 28.619], [-7.284, 9.22, 28.619], [-3.102, 3.126, 28.619], [-5.763, 3.888, 28.619], [-8.425, 4.649, 28.619], [-5.383, 11.124, 28.619]]}, "structure_relaxed_by_DFT": {"cell_angstrom": [[5.703, 5.713, 0.0], [-11.406, 5.713, 0.0], [0.0, 0.0, 34.119]], "elements": ["Sr", "Sr", "Sr", "Sr", "Sr", "Sr", "O", "O", "O", "O", "O", "O", "O", "O", "O", "O", "O", "O", "Sn", "Sn", "Sn", "Sn", "Sn", "Sn", "O", "O", "O", "O", "O", "O", "Sr", "Sr", "Sr", "Sr", "Sr", "Sr", "O", "O", "O", "O", "O", "O", "O", "O", "O", "O", "O", "O", "Sn", "Sn", "Sn", "Sn", "Sn", "Sn", "O", "O", "O", "O", "O", "O", "Sr", "Sr", "Sr", "Sr", "Sr", "Sr", "O", "O", "O", "O", "O", "O", "O", "O", "O", "O", "O", "O", "Sn", "Sn", "Sn", "Sn", "Sn", "Sn", "O", "O", "O", "O", "O", "O", "Sr", "Sr", "Sr", "Sr", "Sr", "Sr", "O", "O", "O", "O", "O", "O", "O", "O", "O", "O", "O", "O", "Sn", "Sn", "Sn", "Sn", "Sn", "Sn", "O", "O", "O", "O", "O", "O", "Os", "Os", "Os", "Os", "Os", "Os", "Os", "Os", "Os", "Os", "Os", "Os", "Os", "Os", "Os", "Os", "Os", "Os", "Os", "Os", "Os", "Os", "Os", "Os", "Os", "Os", "Os", "Os", "Os", "Os", "Os", "Os", "Os", "Os", "Os", "Os", "Os", "Os", "Os", "Os", "Os", "Os", "Os", "Os", "Os", "Os", "Os", "Os", "Os", "Os", "Os", "Os", "Os", "Os", "Os", "Os", "Os", "Os", "Os", "Os"], "positions_angstrom": [[-2.762, 5.908, 5.661], [-8.466, 5.908, 5.661], [2.941, 5.908, 5.661], [-5.795, 8.764, 5.661], [-0.092, 3.051, 5.661], [-5.795, 3.051, 5.661], [-2.559, 8.476, 5.5], [-8.262, 8.476, 5.5], [-2.559, 2.762, 5.5], [-5.998, 5.619, 5.5], [5.408, 5.619, 5.5], [-0.295, 5.619, 5.5], [-4.016, 10.269, 7.308], [1.687, 4.556, 7.308], [-4.016, 4.556, 7.308], [-4.541, 7.413, 7.308], [1.162, 1.699, 7.308], [1.162, 7.413, 7.308], [-2.862, 8.585, 7.51], [2.841, 2.872, 7.51], [-2.862, 2.872, 7.51], [-5.695, 5.728, 7.51], [0.008, 0.015, 7.51], [0.008, 5.728, 7.51], [-1.671, 6.908, 7.791], [-7.375, 6.908, 7.791], [-1.671, 1.195, 7.791], [-6.886, 4.052, 7.792], [-6.886, 9.765, 7.792], [-1.183, 4.052, 7.792], [-8.532, 5.556, 9.565], [2.874, 5.556, 9.565], [-2.829, 5.556, 9.565], [-0.024, 8.412, 9.565], [-5.727, 8.412, 9.565], [-0.024, 2.699, 9.565], [-3.212, 8.65, 9.552], [2.492, 2.936, 9.552], [-3.212, 2.936, 9.552], [-5.344, 5.793, 9.552], [-11.048, 5.793, 9.552], [0.359, 5.793, 9.552], [-6.934, 4.092, 11.308], [-6.934, 9.806, 11.308], [-1.231, 4.092, 11.308], [-1.621, 6.949, 11.308], [-7.324, 6.949, 11.308], [-1.621, 1.236, 11.308], [-5.703, 5.713, 11.568], [0.0, 0.0, 11.568], [0.0, 5.713, 11.568], [-2.852, 8.57, 11.568], [2.852, 2.857, 11.568], [-2.852, 2.857, 11.568], [-4.467, 7.33, 11.854], [1.236, 1.616, 11.854], [1.236, 7.33, 11.854], [-4.088, 10.186, 11.854], [1.615, 4.473, 11.854], [-4.088, 4.473, 11.854], [-2.874, 5.867, 13.582], [-8.573, 5.852, 13.561], [2.828, 5.856, 13.576], [-5.676, 8.723, 13.569], [0.017, 2.993, 13.574], [-5.673, 2.998, 13.584], [-2.47, 8.5, 13.591], [-8.187, 8.492, 13.594], [-2.508, 2.786, 13.6], [-6.064, 5.652, 13.594], [5.322, 5.657, 13.59], [-0.349, 5.662, 13.601], [-4.119, 10.169, 15.259], [1.595, 4.46, 15.349], [-4.119, 4.443, 15.362], [-4.439, 7.312, 15.318], [1.256, 1.604, 15.332], [1.262, 7.312, 15.443], [-2.855, 8.598, 15.608], [2.841, 2.852, 15.604], [-2.835, 2.864, 15.621], [-5.689, 5.737, 15.607], [0.002, -0.003, 15.608], [-0.011, 5.719, 15.621], [-1.582, 7.002, 15.85], [-7.268, 7.006, 15.914], [-1.593, 1.264, 15.845], [-6.968, 4.168, 15.848], [-6.99, 9.831, 15.861], [-1.264, 4.13, 15.851], [-8.558, 5.667, 17.561], [2.822, 5.565, 17.493], [-2.799, 5.623, 17.585], [0.052, 8.566, 17.488], [-5.715, 8.456, 17.554], [-0.034, 2.787, 17.582], [-3.319, 8.695, 17.606], [2.357, 2.819, 17.686], [-3.152, 3.037, 17.695], [-5.194, 5.81, 17.686], [-10.954, 5.695, 17.609], [0.324, 5.562, 17.692], [-7.05, 4.305, 18.914], [-7.134, 9.884, 18.922], [-0.108, 3.899, 20.067], [-1.444, 7.163, 18.856], [-7.164, 7.08, 19.246], [-1.452, 1.34, 18.867], [-5.755, 5.682, 19.649], [-11.608, 5.606, 19.58], [-0.083, 5.95, 19.698], [-2.648, 8.638, 19.572], [2.916, 2.835, 19.65], [-2.768, 2.584, 19.699], [-4.073, 7.233, 20.096], [1.2, 1.326, 20.096], [0.926, 8.356, 20.05], [-4.249, 10.007, 20.049], [1.934, 5.879, 20.062], [-2.742, 4.632, 20.066], [-1.956, 1.962, 22.179], [-0.067, 3.862, 22.049], [-2.752, 4.672, 22.044], [-5.442, 5.376, 22.213], [-8.031, 6.182, 22.181], [-10.658, 6.967, 22.104], [1.887, 5.788, 22.083], [-0.852, 6.554, 22.179], [-3.55, 7.286, 22.104], [-6.164, 8.092, 22.194], [-8.771, 8.876, 22.208], [-4.704, 2.741, 22.079], [-1.629, 9.191, 22.154], [-4.244, 9.984, 22.1], [-6.881, 10.78, 22.154], [-0.428, 2.368, 24.234], [1.445, 4.276, 24.233], [-1.204, 4.998, 24.208], [-3.845, 5.77, 24.232], [-6.53, 6.546, 24.248], [-9.195, 7.309, 24.245], [3.364, 6.154, 24.26], [0.713, 6.922, 24.214], [-1.981, 7.695, 24.258], [-4.616, 8.455, 24.226], [-7.27, 9.223, 24.266], [-3.123, 3.136, 24.199], [-5.771, 3.854, 24.265], [-8.435, 4.641, 24.231], [-5.381, 11.122, 24.224], [-1.97, 1.985, 26.368], [-0.068, 3.89, 26.368], [-2.73, 4.652, 26.368], [-5.392, 5.413, 26.368], [-8.053, 6.175, 26.368], [-10.714, 6.937, 26.368], [1.832, 5.794, 26.368], [-0.829, 6.556, 26.368], [-3.49, 7.318, 26.368], [-6.152, 8.079, 26.368], [-8.813, 8.841, 26.368], [-4.631, 2.747, 26.368], [-1.589, 9.222, 26.368], [-4.251, 9.984, 26.368], [-6.912, 10.746, 26.368], [-0.449, 2.366, 28.524], [1.452, 4.271, 28.524], [-1.209, 5.032, 28.524], [-3.871, 5.794, 28.524], [-6.532, 6.556, 28.524], [-9.194, 7.318, 28.524], [3.353, 6.175, 28.524], [0.692, 6.937, 28.524], [-1.97, 7.699, 28.524], [-4.631, 8.46, 28.524], [-7.292, 9.222, 28.524], [-3.11, 3.128, 28.524], [-5.772, 3.89, 28.524], [-8.433, 4.652, 28.524], [-5.392, 11.127, 28.524]]}, "notes_on_the_results": {"warnings": ["The ceramic's top, from which the height is taken, is at its highest O, and 0.22 Å above the bare face's. Of the atoms in its outer 1 Å, 7 of 12 O have risen by 0.18 to 0.64 Å and 5 of 12 O have sunk by 0.18 to 0.57 Å. The rest have kept their heights within 0.1 Å."]}, "run_times": ["search of a film's placings with PET-MAD (180 atoms): 276 s on 16 vCPUs (AMD EPYC).", "r²SCAN+rVV10 relaxation of a slab, 6 runs (60 to 180 atoms): 48 to 1,650 s each on 16 vCPUs (AMD EPYC, Intel Xeon).", "r²SCAN+rVV10 levels of a slab (180 atoms): 259 s on 16 vCPUs (AMD EPYC)."]}